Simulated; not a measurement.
{"formula": "InGaSe3", "space_group": "Cmc2_1", "property": "electronic permittivity and Born charges", "method": {"name": "HSE06 perturbation theory, with the ions held, on the structure from r²SCAN+rVV10", "program": "dft", "known_error": "In our tests of HSE06 on 19 crystals without moments, the electronic permittivity was typically 2% from the measured one, and at worst 35% too low."}, "notes": ["The structure's stability wasn't tested in HSE06.", "The remaining notes are on the crystal's structure and ground state.", "The gap in r²SCAN+rVV10 is typically 20 to 30% too narrow, by our tests."], "caution": "Some of these results are doubtful; see the notes after them.", "structure": {"cell": {"a": 3.928, "b": 20.227, "c": 6.449}, "sites": [["In", "4a", 0, 0.1654, 0], ["Ga", "4a", 0, 0.383, 0.0587], ["Se", "4a", 0, 0.0632, 0.7089], ["Se", "4a", 0, 0.2778, 0.2459], ["Se", "4a", 0, 0.3993, 0.6953]], "relaxed_in": "r²SCAN+rVV10", "starting_structure": "a calculated one from the Alexandria database"}, "values": {"electronic_permittivity": null, "refractive_index": null, "principal_refractive_indices": null, "birefringence": null, "reflectance_below_the_gap": null, "electronic_polarisability_Å3_per_formula_unit": null, "electronic_permittivity_tensor": null, "born_charges_e": null}, "ground_state": {"method": "r²SCAN+rVV10", "program": "dft", "energy_above_hull_meV_per_atom": 0, "magnetic_order": "none"}, "notes_on_the_results": {"notes": ["The numbers that follow are only as calculated, and are too unsure to count as results. The response to a field didn't converge with the k-points of our usual mesh, and a run on a finer one gave no result.", "Electronic permittivity ε∞, with the ions held: 7.22 along a, 5.73 along b and 7.38 along c, with a mean of 6.78. Well below the gap and above the vibrations, the mean gives a refractive index of 2.604, and the birefringence is 0.323. Light that passes straight through the layers has indices of 2.687 and 2.717, which differ by 0.030.", "Born charges in e, as means over directions: In +3.57 (principal values +2.63, +4.03 and +4.06), Ga +2.49 (principal values +1.41, +2.84 and +3.21), Se1 −1.86 (principal values −2.76, −1.93 and −0.90), Se2 −2.22 (principal values −2.66, −2.03 and −1.97), Se3 −1.98 (principal values −2.91, −2.08 and −0.93).", "Where the gap without exact exchange is narrow or closed, as it is here, HSE06's electronic permittivity can be far off."]}, "run_times": {"this_property": ["HSE06 single point (10 atoms, 20 k-points): 69 s on 16 vCPUs (AMD EPYC).", "HSE06 DFPT permittivity and Born charges with their ground state (10 atoms, 20 k-points): 12 min on 16 vCPUs (AMD EPYC).", "r²SCAN DFPT permittivity and Born charges with their ground state (10 atoms, 20 k-points): 2.6 min on 4 vCPUs (Intel Xeon).", "r²SCAN DFPT permittivity and Born charges with their ground state (10 atoms, 60 k-points, 512-point k-mesh for the field's response in a reduced basis): 5.2 min on 16 vCPUs (Intel Xeon).", "HSE06 DFPT permittivity and Born charges with their ground state, unfinished (10 atoms, 100 k-points): 5.0 h on 16 vCPUs (AMD EPYC).", "Together these used 85 vCPU-hours."]}}